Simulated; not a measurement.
{"formula": "YRh4Zn8", "space_group": "I4/mmm", "property": "orbital make-up of the electronic states", "method": {"name": "r²SCAN, with Löwdin's projections of the states", "program": "our DFT code", "known_error": "In our tests on 61 crystals, our DFT code and VASP agreed within 0.05 eV on a centre and 1 point on a share nine times in ten, but another choice of orbitals often changes a share by 10 to 60% of itself, and typically moves a centre by 0.1 eV, or by 0.3 for an early metal's d and 0.7 for a metal's p."}, "notes": ["Our DFT code projects the states on free atoms' orbitals, made orthogonal by Löwdin's method, and our own script averages over energy, so counts and shares are approximate.", "A shell's centre is the mean energy of the middle 80% of its filled states, over all its element's atoms, and its marks are the means around their 10% and 90% points. Its count includes its share of the bonds, so a formally empty shell has one too.", "In our tests against measurement (in arXiv:1505.05245 and arXiv:2007.11150), r²SCAN put the d states of Zn and Cd 1.6 to 3.2 eV too high.", "Energies are from the Fermi level, and states are counted down to −12 eV, or −17 for Y 4d and Zn 3d. A shell may have gaps between its marks, so its centre is a mean and needn't be a level. Weight in a distant band can pull a mark far out, and the centre too.", "Densities of states are of both spins, and are converged to about 5%, except beside narrow peaks and in dips. Those at the Fermi level are averaged over about 0.1 eV, so beside a steep edge they take in its tail.", "The d shell of Y is wide enough to take in part of the neighbours' states, so its weight in the filled states and at the Fermi level can be too high."], "caution": "Some of these results are doubtful; see the notes after them.", "structure": {"cell": {"a": 8.44, "c": 5.586}, "sites": [["Y", "2a", 0, 0, 0], ["Rh", "8f", 0.25, 0.25, 0.25], ["Zn", "8i", 0.3395, 0, 0], ["Zn", "8j", 0.2752, 0.5, 0]], "relaxed_in": "r²SCAN", "starting_structure": "a guess, made by putting other elements into a known structure and scaling its cell"}, "values": {"filled_shells": {"Y 4d": {"electrons_per_atom": 2.4, "centre_eV": -2.8, "lower_mark_eV": -6.4, "upper_mark_eV": -0.4}, "Rh 4d": {"electrons_per_atom": 8.7, "centre_eV": -2.46, "lower_mark_eV": -4.9, "upper_mark_eV": -0.9}, "Zn 3d": {"electrons_per_atom": 10.0, "centre_eV": -7.41, "lower_mark_eV": -7.9, "upper_mark_eV": -6.9}}, "states_at_the_fermi_level_per_eV_per_atom": 0.32, "mean_states_per_eV_per_atom_in_ranges_from_the_fermi_level": {"−1.5 to 0 eV": 0.53, "−0.3 to 0 eV": 0.34, "0 to 0.3 eV": 0.38, "0 to 1.5 eV": 0.43}, "shares_at_the_fermi_level_percent": {"Rh 4d": 36, "Y 4d": 18, "Zn 3d": 2, "the rest": 44}, "states_at_the_fermi_level_per_eV_per_atom_of_its_element": {"Y 4d": 0.73, "Rh 4d": 0.37, "Zn 3d": 0.01}}, "ground_state": {"method": "r²SCAN", "program": "our DFT code", "energy_above_hull_meV_per_atom": 31, "magnetic_order": "none"}, "notes_on_the_results": {"notes": ["Within 1.5 eV of the Fermi level the density of states, per eV and atom and averaged over about 0.1 eV, is highest (0.86) at −1.05 eV. Within 1.5 eV of the Fermi level it is lowest (0.30) at −0.05 eV.", "The rest of the states lies in shells that aren't named, such as most elements' outer s, or in no orbital, as between the atoms. At the Fermi level it is so large that the named shells are a poor description. Most metals' empty p shells aren't projected on, so their neighbours' counts and shares take in part of that weight."]}, "run_times": {"this_property": ["Our DFT code, r²SCAN single point with density of states (13 atoms, 8×8×8 k-mesh, 14×14×14 k-mesh for the density of states): 20 s on 16 vCPUs (AMD EPYC)."]}}